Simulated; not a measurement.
{"series": "dissociative adsorption, as the site changes (reaction: GeH₄(g) → GeH₃* + H*; crystal: AlN; face: (10-10); cover of the other sites: none)", "what_changes": "the site", "about": "These values are gathered from the members' own records, and the series may have further members that aren't given here. A pair of members is compared in the methods that have both. The methods disagree on it if two put it in opposite orders, each by more than any stated margin, and it's otherwise too close to tell if one is within that margin. Signs are counted likewise. A percentage is null where the mean size is within the margin. Agreement between methods doesn't show that they're right.", "quantities": [{"quantity": "the barrier from the lowest earlier minimum on the surface to the saddle, in eV", "methods_and_checks": ["Plane-wave PAW DFT on slabs in the DFT code, with no zero-point terms. A learned potential proposed the structures, r²SCAN+rVV10 converged them, and any other method is a single point on those. This sort of step missed our check against measurements. Against 3 measured activation energies of hydrides' and HCl's sticking on Si(001) and Ge(001), with zero-point terms added and the lowest of our mechanisms for each, r²SCAN+rVV10 was off by 0.33 eV on average (98% of their mean size), and too low in each. On the same structures the error was 0.26 eV (77%) in HSE06-D3(BJ), 0.21 eV (62%) in rev-vdW-DF2, 0.19 eV (57%) in RPBE. An apparent activation energy of sticking is only a rough measure of the saddle's energy from the gas. RPBE has no dispersion term, so can put a state that dispersion binds, as it does a large adsorbed molecule, far too high. The methods' agreement is therefore also counted without it."], "members": [{"member": "at two bonded surface atoms (bare Al and bare N)", "note": "Its reaction energy is for the product in which GeH₃ goes to the Al atom and H to the N atom, and its other values are for a path on which GeH₃ goes to the N atom and H to the Al atom.", "r²SCAN+rVV10": 0.3, "HSE06-D3(BJ)": 0.24, "rev-vdW-DF2": 0.32, "RPBE": 0.35, "ωB97M-V": 0.36}, {"member": "at two top atoms that face each other across a trough (bare Al and bare N)", "r²SCAN+rVV10": 0.37, "HSE06-D3(BJ)": 0.36, "rev-vdW-DF2": 0.32, "RPBE": 0.4, "ωB97M-V": 0.55}], "agreement": {"margin": 0.03, "all methods but RPBE": {"on_each_member's_sign": {"agree": 2, "disagree": 0}, "on_each_pair's_order": {"agree": 0, "disagree": 0, "too_close_to_tell": 1}}, "all methods": {"on_each_member's_sign": {"agree": 2, "disagree": 0}, "on_each_pair's_order": {"agree": 0, "disagree": 0, "too_close_to_tell": 1}}, "HSE06-D3(BJ) against r²SCAN+rVV10": {"on_each_member's_sign": {"agree": 2, "disagree": 0}, "on_each_pair's_order": {"agree": 1, "disagree": 0}, "mean_difference": -0.035, "mean_absolute_difference_as_percent_of_the_mean_size": 10.4, "mean_absolute_difference_in_changes_between_members_as_percent_of_their_mean_size": 71.4}, "rev-vdW-DF2 against r²SCAN+rVV10": {"on_each_member's_sign": {"agree": 2, "disagree": 0}, "on_each_pair's_order": {"agree": 0, "disagree": 0, "too_close_to_tell": 1}, "mean_difference": -0.015, "mean_absolute_difference_as_percent_of_the_mean_size": 10.4, "mean_absolute_difference_in_changes_between_members_as_percent_of_their_mean_size": 100.0}, "ωB97M-V against r²SCAN+rVV10": {"on_each_member's_sign": {"agree": 2, "disagree": 0}, "on_each_pair's_order": {"agree": 1, "disagree": 0}, "mean_difference": 0.12, "mean_absolute_difference_as_percent_of_the_mean_size": 35.8, "mean_absolute_difference_in_changes_between_members_as_percent_of_their_mean_size": 171.4}, "RPBE against r²SCAN+rVV10": {"on_each_member's_sign": {"agree": 2, "disagree": 0}, "on_each_pair's_order": {"agree": 1, "disagree": 0}, "mean_difference": 0.04, "mean_absolute_difference_as_percent_of_the_mean_size": 11.9, "mean_absolute_difference_in_changes_between_members_as_percent_of_their_mean_size": 28.6}}}, {"quantity": "the largest rise on the whole way from the reactants to the products, any desorption included, in eV", "methods_and_checks": ["Plane-wave PAW DFT on slabs in the DFT code, with no zero-point terms. A learned potential proposed the structures, r²SCAN+rVV10 converged them, and any other method is a single point on those. This sort of step missed our check against measurements. Against 3 measured activation energies of hydrides' and HCl's sticking on Si(001) and Ge(001), with zero-point terms added and the lowest of our mechanisms for each, r²SCAN+rVV10 was off by 0.33 eV on average (98% of their mean size), and too low in each. On the same structures the error was 0.26 eV (77%) in HSE06-D3(BJ), 0.21 eV (62%) in rev-vdW-DF2, 0.19 eV (57%) in RPBE. An apparent activation energy of sticking is only a rough measure of the saddle's energy from the gas. RPBE has no dispersion term, so can put a state that dispersion binds, as it does a large adsorbed molecule, far too high. The methods' agreement is therefore also counted without it."], "members": [{"member": "at two bonded surface atoms (bare Al and bare N)", "note": "Its reaction energy is for the product in which GeH₃ goes to the Al atom and H to the N atom, and its other values are for a path on which GeH₃ goes to the N atom and H to the Al atom.", "r²SCAN+rVV10": 0.3, "HSE06-D3(BJ)": 0.24, "rev-vdW-DF2": 0.32, "RPBE": 0.35, "ωB97M-V": 0.36}, {"member": "at two top atoms that face each other across a trough (bare Al and bare N)", "r²SCAN+rVV10": 0.37, "HSE06-D3(BJ)": 0.36, "rev-vdW-DF2": 0.32, "RPBE": 0.4, "ωB97M-V": 0.55}], "agreement": {"margin": 0.03, "all methods but RPBE": {"on_each_member's_sign": {"agree": 2, "disagree": 0}, "on_each_pair's_order": {"agree": 0, "disagree": 0, "too_close_to_tell": 1}}, "all methods": {"on_each_member's_sign": {"agree": 2, "disagree": 0}, "on_each_pair's_order": {"agree": 0, "disagree": 0, "too_close_to_tell": 1}}, "HSE06-D3(BJ) against r²SCAN+rVV10": {"on_each_member's_sign": {"agree": 2, "disagree": 0}, "on_each_pair's_order": {"agree": 1, "disagree": 0}, "mean_difference": -0.035, "mean_absolute_difference_as_percent_of_the_mean_size": 10.4, "mean_absolute_difference_in_changes_between_members_as_percent_of_their_mean_size": 71.4}, "rev-vdW-DF2 against r²SCAN+rVV10": {"on_each_member's_sign": {"agree": 2, "disagree": 0}, "on_each_pair's_order": {"agree": 0, "disagree": 0, "too_close_to_tell": 1}, "mean_difference": -0.015, "mean_absolute_difference_as_percent_of_the_mean_size": 10.4, "mean_absolute_difference_in_changes_between_members_as_percent_of_their_mean_size": 100.0}, "ωB97M-V against r²SCAN+rVV10": {"on_each_member's_sign": {"agree": 2, "disagree": 0}, "on_each_pair's_order": {"agree": 1, "disagree": 0}, "mean_difference": 0.12, "mean_absolute_difference_as_percent_of_the_mean_size": 35.8, "mean_absolute_difference_in_changes_between_members_as_percent_of_their_mean_size": 171.4}, "RPBE against r²SCAN+rVV10": {"on_each_member's_sign": {"agree": 2, "disagree": 0}, "on_each_pair's_order": {"agree": 1, "disagree": 0}, "mean_difference": 0.04, "mean_absolute_difference_as_percent_of_the_mean_size": 11.9, "mean_absolute_difference_in_changes_between_members_as_percent_of_their_mean_size": 28.6}}}, {"quantity": "the saddle's energy from the gas, in eV", "methods_and_checks": ["Plane-wave PAW DFT on slabs in the DFT code, with no zero-point terms. A learned potential proposed the structures, r²SCAN+rVV10 converged them, and any other method is a single point on those. This sort of step missed our check against measurements. Against 3 measured activation energies of hydrides' and HCl's sticking on Si(001) and Ge(001), with zero-point terms added and the lowest of our mechanisms for each, r²SCAN+rVV10 was off by 0.33 eV on average (98% of their mean size), and too low in each. On the same structures the error was 0.26 eV (77%) in HSE06-D3(BJ), 0.21 eV (62%) in rev-vdW-DF2, 0.19 eV (57%) in RPBE. An apparent activation energy of sticking is only a rough measure of the saddle's energy from the gas. RPBE has no dispersion term, so can put a state that dispersion binds, as it does a large adsorbed molecule, far too high. The methods' agreement is therefore also counted without it."], "members": [{"member": "at two bonded surface atoms (bare Al and bare N)", "note": "Its reaction energy is for the product in which GeH₃ goes to the Al atom and H to the N atom, and its other values are for a path on which GeH₃ goes to the N atom and H to the Al atom.", "r²SCAN+rVV10": -0.26, "HSE06-D3(BJ)": -0.44, "rev-vdW-DF2": -0.17, "RPBE": 0.31, "ωB97M-V": -0.21}, {"member": "at two top atoms that face each other across a trough (bare Al and bare N)", "r²SCAN+rVV10": -0.2, "HSE06-D3(BJ)": -0.33, "rev-vdW-DF2": -0.19, "RPBE": 0.33, "ωB97M-V": -0.02}], "agreement": {"margin": 0.03, "all methods but RPBE": {"on_each_member's_sign": {"agree": 1, "disagree": 0, "too_close_to_tell": 1}, "on_each_pair's_order": {"agree": 0, "disagree": 0, "too_close_to_tell": 1}}, "all methods": {"on_each_member's_sign": {"agree": 0, "disagree": 2}, "on_each_pair's_order": {"agree": 0, "disagree": 0, "too_close_to_tell": 1}}, "HSE06-D3(BJ) against r²SCAN+rVV10": {"on_each_member's_sign": {"agree": 2, "disagree": 0}, "on_each_pair's_order": {"agree": 1, "disagree": 0}, "mean_difference": -0.155, "mean_absolute_difference_as_percent_of_the_mean_size": 67.4, "mean_absolute_difference_in_changes_between_members_as_percent_of_their_mean_size": 83.3}, "rev-vdW-DF2 against r²SCAN+rVV10": {"on_each_member's_sign": {"agree": 2, "disagree": 0}, "on_each_pair's_order": {"agree": 0, "disagree": 0, "too_close_to_tell": 1}, "mean_difference": 0.05, "mean_absolute_difference_as_percent_of_the_mean_size": 21.7, "mean_absolute_difference_in_changes_between_members_as_percent_of_their_mean_size": 133.3}, "ωB97M-V against r²SCAN+rVV10": {"on_each_member's_sign": {"agree": 1, "disagree": 0, "too_close_to_tell": 1}, "on_each_pair's_order": {"agree": 1, "disagree": 0}, "mean_difference": 0.115, "mean_absolute_difference_as_percent_of_the_mean_size": 50.0, "mean_absolute_difference_in_changes_between_members_as_percent_of_their_mean_size": 216.7}, "RPBE against r²SCAN+rVV10": {"on_each_member's_sign": {"agree": 0, "disagree": 2}, "on_each_pair's_order": {"agree": 0, "disagree": 0, "too_close_to_tell": 1}, "mean_difference": 0.55, "mean_absolute_difference_as_percent_of_the_mean_size": 239.1, "mean_absolute_difference_in_changes_between_members_as_percent_of_their_mean_size": 66.7}}}, {"quantity": "the adsorption energy, in eV", "methods_and_checks": ["Plane-wave PAW DFT on slabs in the DFT code, with no zero-point terms. A learned potential proposed the structures, r²SCAN+rVV10 converged them, and any other method is a single point on those. This sort of step missed our check against measurements. Against 3 measured activation energies of hydrides' and HCl's sticking on Si(001) and Ge(001), with zero-point terms added and the lowest of our mechanisms for each, r²SCAN+rVV10 was off by 0.33 eV on average (98% of their mean size), and too low in each. On the same structures the error was 0.26 eV (77%) in HSE06-D3(BJ), 0.21 eV (62%) in rev-vdW-DF2, 0.19 eV (57%) in RPBE. An apparent activation energy of sticking is only a rough measure of the saddle's energy from the gas. RPBE has no dispersion term, so can put a state that dispersion binds, as it does a large adsorbed molecule, far too high. The methods' agreement is therefore also counted without it."], "members": [{"member": "at two bonded surface atoms (bare Al and bare N)", "note": "Its reaction energy is for the product in which GeH₃ goes to the Al atom and H to the N atom, and its other values are for a path on which GeH₃ goes to the N atom and H to the Al atom.", "r²SCAN+rVV10": -0.56, "HSE06-D3(BJ)": -0.68, "rev-vdW-DF2": -0.49, "RPBE": -0.04, "ωB97M-V": -0.57}, {"member": "at two top atoms that face each other across a trough (bare Al and bare N)", "r²SCAN+rVV10": -0.57, "HSE06-D3(BJ)": -0.69, "rev-vdW-DF2": -0.51, "RPBE": -0.07, "ωB97M-V": -0.57}], "agreement": {"margin": 0.03, "all methods but RPBE": {"on_each_member's_sign": {"agree": 2, "disagree": 0}, "on_each_pair's_order": {"agree": 0, "disagree": 0, "too_close_to_tell": 1}}, "all methods": {"on_each_member's_sign": {"agree": 2, "disagree": 0}, "on_each_pair's_order": {"agree": 0, "disagree": 0, "too_close_to_tell": 1}}, "HSE06-D3(BJ) against r²SCAN+rVV10": {"on_each_member's_sign": {"agree": 2, "disagree": 0}, "on_each_pair's_order": {"agree": 0, "disagree": 0, "too_close_to_tell": 1}, "mean_difference": -0.12, "mean_absolute_difference_as_percent_of_the_mean_size": 21.2, "mean_absolute_difference_in_changes_between_members_as_percent_of_their_mean_size": null}, "rev-vdW-DF2 against r²SCAN+rVV10": {"on_each_member's_sign": {"agree": 2, "disagree": 0}, "on_each_pair's_order": {"agree": 0, "disagree": 0, "too_close_to_tell": 1}, "mean_difference": 0.065, "mean_absolute_difference_as_percent_of_the_mean_size": 11.5, "mean_absolute_difference_in_changes_between_members_as_percent_of_their_mean_size": null}, "ωB97M-V against r²SCAN+rVV10": {"on_each_member's_sign": {"agree": 2, "disagree": 0}, "on_each_pair's_order": {"agree": 0, "disagree": 0, "too_close_to_tell": 1}, "mean_difference": -0.005, "mean_absolute_difference_as_percent_of_the_mean_size": 0.9, "mean_absolute_difference_in_changes_between_members_as_percent_of_their_mean_size": null}, "RPBE against r²SCAN+rVV10": {"on_each_member's_sign": {"agree": 2, "disagree": 0}, "on_each_pair's_order": {"agree": 0, "disagree": 0, "too_close_to_tell": 1}, "mean_difference": 0.51, "mean_absolute_difference_as_percent_of_the_mean_size": 90.3, "mean_absolute_difference_in_changes_between_members_as_percent_of_their_mean_size": null}}}, {"quantity": "the reaction energy, in eV", "methods_and_checks": ["Plane-wave PAW DFT on slabs in the DFT code, with no zero-point terms. A learned potential proposed the structures, r²SCAN+rVV10 converged them, and any other method is a single point on those. This sort of step missed our check against measurements. Against 3 measured activation energies of hydrides' and HCl's sticking on Si(001) and Ge(001), with zero-point terms added and the lowest of our mechanisms for each, r²SCAN+rVV10 was off by 0.33 eV on average (98% of their mean size), and too low in each. On the same structures the error was 0.26 eV (77%) in HSE06-D3(BJ), 0.21 eV (62%) in rev-vdW-DF2, 0.19 eV (57%) in RPBE. An apparent activation energy of sticking is only a rough measure of the saddle's energy from the gas. RPBE has no dispersion term, so can put a state that dispersion binds, as it does a large adsorbed molecule, far too high. The methods' agreement is therefore also counted without it."], "members": [{"member": "at two bonded surface atoms (bare Al and bare N)", "note": "Its reaction energy is for the product in which GeH₃ goes to the Al atom and H to the N atom, and its other values are for a path on which GeH₃ goes to the N atom and H to the Al atom.", "r²SCAN+rVV10": -2.3, "HSE06-D3(BJ)": -2.53, "rev-vdW-DF2": -2.16, "RPBE": -1.7, "ωB97M-V": -2.29}, {"member": "at two top atoms that face each other across a trough (bare Al and bare N)", "r²SCAN+rVV10": -1.96, "HSE06-D3(BJ)": -2.17, "rev-vdW-DF2": -1.84, "RPBE": -1.37, "ωB97M-V": -1.93}], "agreement": {"margin": 0.03, "all methods but RPBE": {"on_each_member's_sign": {"agree": 2, "disagree": 0}, "on_each_pair's_order": {"agree": 1, "disagree": 0}}, "all methods": {"on_each_member's_sign": {"agree": 2, "disagree": 0}, "on_each_pair's_order": {"agree": 1, "disagree": 0}}, "HSE06-D3(BJ) against r²SCAN+rVV10": {"on_each_member's_sign": {"agree": 2, "disagree": 0}, "on_each_pair's_order": {"agree": 1, "disagree": 0}, "mean_difference": -0.22, "mean_absolute_difference_as_percent_of_the_mean_size": 10.3, "mean_absolute_difference_in_changes_between_members_as_percent_of_their_mean_size": 5.9}, "rev-vdW-DF2 against r²SCAN+rVV10": {"on_each_member's_sign": {"agree": 2, "disagree": 0}, "on_each_pair's_order": {"agree": 1, "disagree": 0}, "mean_difference": 0.13, "mean_absolute_difference_as_percent_of_the_mean_size": 6.1, "mean_absolute_difference_in_changes_between_members_as_percent_of_their_mean_size": 5.9}, "ωB97M-V against r²SCAN+rVV10": {"on_each_member's_sign": {"agree": 2, "disagree": 0}, "on_each_pair's_order": {"agree": 1, "disagree": 0}, "mean_difference": 0.02, "mean_absolute_difference_as_percent_of_the_mean_size": 0.9, "mean_absolute_difference_in_changes_between_members_as_percent_of_their_mean_size": 5.9}, "RPBE against r²SCAN+rVV10": {"on_each_member's_sign": {"agree": 2, "disagree": 0}, "on_each_pair's_order": {"agree": 1, "disagree": 0}, "mean_difference": 0.595, "mean_absolute_difference_as_percent_of_the_mean_size": 27.9, "mean_absolute_difference_in_changes_between_members_as_percent_of_their_mean_size": 2.9}}}]}